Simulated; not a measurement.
{"formula": "SrRu2O6", "space_group": "P-31m", "property": "magnetocrystalline anisotropy and orbital moments", "method": {"name": "r²SCAN with spin–orbit coupling, in the projected form, by second variation", "program": "dft", "known_error": "On insulators with first-row d³ or high-spin d⁵ ions in our tests, it missed the measured anisotropy by up to 0.35 meV per magnetic atom. On eight of those in the DFT code, second variation missed by up to 0.13 meV, which was half of that crystal's measured value, and gave the wrong sign for one with a tiny anisotropy. r²SCAN has no unique form for spins that can tilt. On 60 random magnets with small cells, in the DFT code but with older PAW data and coarser k-meshes, the spin–orbit part in its multicollinear form, which we trust less, differed from the projected form's by a median of 21%, and had the other sign for 6. In the projected form, second variation came within 10% of self-consistent runs for 56 of the 58 of those that had both."}, "notes": ["With 4d and 5d ions we have set three insulators against measurements, whose sizes are uncertain by a factor of two or three. For SrRu₂O₆ and NaOsO₃ r²SCAN gave the measured easy axis, but a smaller size, by up to about five times, or fifteen with canting left out. For (NH₄)₂ReF₆, with rubidium standing in for its ammonium, it gave about twice the size that a powder's susceptibility suggests, and the other sign.", "The anisotropy is for 0 K, and includes the dipolar energy. We haven't tested the orbital moments against measurements.", "The remaining notes are on the crystal's structure and ground state.", "r²SCAN can choose the wrong magnetic order, or give one to a crystal that really has none."], "caution": "The crystal's structure or ground state is in some doubt; see the notes after the results.", "structure": {"cell": {"a": 5.216, "c": 5.254}, "sites": [["Sr", "1a", 0, 0, 0], ["Ru", "2d", "1/3", "2/3", 0.5], ["O", "6k", 0.379, 0, 0.2998]], "relaxed_in": "r²SCAN", "starting_structure": "a calculated one from the Materials Project"}, "values": {"anisotropy_constant_MJ_per_m3": 3.11, "anisotropy_energy_meV_per_magnetic_atom": 1.2, "easy_axis": "c", "direction_is_clear_of_the_known_error": true, "orbital_moments_μB": {"spins along c": {"Ru": -0.01}, "spins along [1 −1 0]": {"Ru": -0.013}}}, "measured": ["The measured direction of the moments is along c, at room temperature, by neutron diffraction, on a powder (Tian et al., arXiv:1504.03642, 2015).", "A measured direction is that of the real order, which may not be the calculated one, and can change with temperature."], "ground_state": {"method": "r²SCAN", "program": "dft", "energy_above_hull_meV_per_atom": 0, "magnetic_order": "antiferromagnetic"}, "notes_on_the_results": {"notes": ["In the calculated order, spins are opposed in all of the Ru–Ru pairs at 3.01 Å. The real crystal's pattern can be another.", "Spin–orbit coupling is added to the collinear state by second variation. In r²SCAN the spin moments within atomic spheres are Ru ±1.41 μB. Without spin–orbit coupling, and on a rough k-mesh, the gap is about 1.1 eV.", "The easy axis is c. Spins at right angles to it, along [1 −1 0], cost 1.20 meV per magnetic atom more, so K = 3.11 MJ/m³.", "In meV per magnetic atom, the energy along [1 −1 0] less that along c is made of +1.19 from spin–orbit coupling in second variation and +0.01 from the dipolar fields between the atoms (without a sample's shape). Half the change in each element's spin–orbit energy is Sr −0.01, Ru +1.17, O +0.05. That splits what two elements cause together equally between them, and would add up to the first part if second order were exact.", "Orbital moments are means over a site's atoms, projected on orthogonalised (Löwdin) atomic orbitals, in second variation, and positive where parallel to the atom's spin.", "The dipolar part is summed over the spin density of the run without spin–orbit coupling. It leaves out each atom's field on itself, taking an atom to be all the points that lie nearest to it.", "In its projected form, r²SCAN sees the spin density only along the direction that is being tested, so a tilt of the spins away from that direction has no exchange field.", "The finest k-mesh has 384 points, with a smearing of 0.05 eV. The directions are compared by their free energies at that smearing. The PAW data and the cutoff, of 594 eV, are the defaults of the DFT code.", "The remaining notes are on the crystal's structure and ground state.", "Without a U, the gap in r²SCAN of a compound with moments on an open d shell can be several times too narrow.", "The ground state leaves out spin–orbit coupling, which is strong on Ru, and can change or remove the moments, and with them the order and any gap."]}, "run_times": {"this_property": ["r²SCAN single point (18 atoms, 48 k-points, spin-polarised): 27 s on 4 vCPUs (Intel Xeon).", "NumPy and SciPy, dipolar sum over the spin density: 21 s on 4 vCPUs (Intel Xeon).", "r²SCAN single point with force-theorem magnetic anisotropy, continued from the converged state (18 atoms, 48 k-points, 384-point k-mesh for the non-self-consistent bands, spin-polarised): 5.2 min on 4 vCPUs (Intel Xeon).", "Together these used 24 vCPU-minutes."]}}